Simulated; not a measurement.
{"formula": "Ag5SeF2", "space_group": "Cm", "property": "optical response and colour of a metal", "method": {"name": "r²SCAN", "program": "dft", "known_error": "In our tests on 21 metals, its reflectance near 633 nm missed the measured one by 4 percentage points in the median, but by 19 to 28 in copper, TiN and AuAl₂, and in an earlier test by 38 in VN."}, "notes": ["The spectrum is that of independent particles, without local fields or spin–orbit coupling. The free electrons' damping isn't calculated, but taken as 0.1 eV. The transitions between bands are smeared by 0.1 eV, and their lifetimes, which would smooth peaks and dips, are left out.", "A reflectance is a flat surface's at normal incidence, and the colour is that of its mirror reflection in daylight. They and ε are means over polarisations. The film is free-standing and has that mean ε, and the sunlight is AM1.5G. The sphere is far smaller than the wavelength, and a value for a range is a mean over photon energy.", "r²SCAN puts the filled d bands of Ag too high, so any transitions from them begin too low, in a true metal by some tenths of an eV.", "The lowest plasmon is taken as the first energy at which ε₁ rises through zero with an ε₂ under 2, or under 5 if that zero is sharp. The strongest peak of energy loss can lie far higher."], "structure": {"cell": {"a": 6.294, "b": 8.029, "c": 5.631, "beta": 107.8}, "sites": [["Ag", "2a", 0, 0, 0], ["Ag", "2a", 0.1612, 0, 0.5173], ["Ag", "2a", 0.5663, 0, 0.9755], ["Ag", "4b", 0.342, 0.2614, 0.3013], ["Se", "2a", 0.6203, 0, 0.4962], ["F", "4b", 0.2429, 0.1757, 0.8642]], "relaxed_in": "r²SCAN", "starting_structure": "a calculated one from the Alexandria database"}, "values": {"unscreened_plasma_energy_of_free_electrons_eV": 2.75, "least_unscreened_plasma_energy_over_polarisations_eV": 1.97, "polarisation_of_plasmon_and_onset": "in the direction in which the crystal conducts best", "lowest_plasmon_eV": 0.95, "interband_onset_eV": 1.05, "width_of_clear_window_above_plasmon_eV": 0.11, "reflectance_percent": {"450 nm": 29, "550 nm": 30, "633 nm": 39, "650 nm": 39}, "permittivity_at_633_nm": {"ε1": 6.1, "ε2": 12}, "interband_ε2": {"0.5 eV": 0.0, "0.75 eV": 0.0, "1 eV": 0.32, "1.25 eV": 3.2, "1.5 eV": 6.9, "2 eV": 11, "3 eV": 5.6, "5 eV": 4.4}, "colour_CIELAB": {"L*": 64, "a*": 8, "b*": 5, "C*": 10}, "sunlight_absorbed_by_an_opaque_piece_percent": 66, "daylight_through_a_10_nm_film_percent": 48, "width_of_hyperbolic_range_eV": 0.3, "absorption_of_a_small_sphere_in_water_um2_per_um3": {"400 to 700 nm": 17, "700 to 1350 nm": 4.0}, "mean_interband_ε2_from_800_to_2500_nm": 2.0}, "ground_state": {"method": "r²SCAN", "program": "dft", "energy_above_hull_meV_per_atom": 76, "magnetic_order": "none"}, "notes_on_the_results": {"notes": ["The free electrons' plasma energy is 2.75 eV (3.4 at 23° from a, 2.7 at 40° from c and 2.0 along b). The plasmon is given for light polarised in the direction in which the crystal conducts best. With the transitions between bands, the lowest plasmon lies at 0.95 eV, where that polarisation's ε₁ rises through zero and ε₂, with the free electrons' part, is 1.5.", "Up to 8 eV, the mean ε₂ of the transitions between bands has a local peak of 11 at 2.0 eV. For light polarised in the direction in which the crystal conducts best, the ε₂ of the transitions between bands first reaches 1 at 1.05 eV. It stays under 1 from the plasmon up to 1.05 eV, which is a clear window of 0.11 eV.", "At 633 nm, depending on the polarisation, the reflectance runs from 36 to 42%, a contrast of 6 points.", "Between 0.5 and 5 eV, a small sphere of it in water absorbs with its most prominent peak at 0.87 eV, where its cross-section for each volume is 20 μm² per μm³ and ε is −3.5 + 1.7i for the polarisation that absorbs most. By 5 eV that cross-section has risen further, to 53. The sphere's plasmon needs ε₁ near −3.5 and a small ε₂.", "From 0.62 eV to 0.92 eV the crystal is hyperbolic: ε₁ is negative for one polarisation and positive for another, and in both larger in size than ε₂. The loss matters least at 0.70 eV, where ε is −12 + 3.3i at 31° from a and 4.0 + 1.1i along b. Its lower end is set by the positive ε₁, and just beyond it ε is 1.3 + 1.7i along b. Its upper end is set by the negative ε₁, and just beyond it ε is −1.3 + 1.4i at 28° from c.", "The remaining notes are on the crystal's structure and ground state.", "The crystal's relaxation began in space group P1 with 8 atoms in the primitive cell, and ended within 0.03 Å of the higher symmetry of space group Cm."]}, "run_times": {"this_property": ["r²SCAN single point with independent-particle optics (8 atoms, 486 k-points, 41 empty bands, k·p interpolation between the k-points): 22 min on 16 vCPUs (AMD EPYC)."]}}